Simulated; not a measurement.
{"material": "amorphous C₇₈H₂₂ at 2.332 g/cm³", "family": "covalent amorphous films", "design": {"base": "C", "second": "H", "second_percent": 22, "third": null, "third_percent": 0, "fourth": null, "fourth_percent": 0, "packing": 78}, "nominal_atomic_percent": {"C": 78.0, "H": 22.0}, "method": "One cell of this glass, which learned potentials quenched from the melt and DFT then relaxed. One cell's values scatter about the glass's. Springs hindered gas molecules from forming while it was hot, and where there is Si they also hinder any O from bonding to C or H. The density is an input. So fast a quench leaves far more dangling bonds than a real film has, and the composition may really crystallise or unmix. VASP then calculated the cells in r²SCAN+rVV10 at one k-point, without spin. A cell counts as relaxed if no force is over 0.15 eV/Å. A learned potential proposes how the ions follow a strain or a field, and directions in which it slides are pinned. That can leave one cell's modulus a fifth too high. The moduli are Voigt's averages, an upper bound. Neighbours are counted within 0.4 Å of the sum of their covalent radii but not across four-membered rings, and their means are over the atoms other than hydrogen. The mean bond length averages each kind of bond's median, and leaves out bonds to hydrogen. The formation energy is from the elements' crystals and molecules, whose runs had their own cutoff and k-meshes, with no correction. The electrons' responses are plain r²SCAN's. The spectrum is of independent electrons on a finer mesh, with the empty bands raised by HSE06's shift. The index is at 633 nm, from ε∞ in a finite field, with that spectrum's dispersion. A defect's absorption can pull a cell's index below √ε∞.", "check_against_measurements": {"summary": "Against measurements on deposited films, at their measured densities, this method's mean error, and its root-mean-square error in a change, were: Young's modulus 15% high and 31% (9 cases, and 4 with no value); index 31% high and 76% (10 cases, and 7 with no value); dielectric constant κ 4% low and 23% (13 cases, and 1 with no value). Over amorphous materials of all sorts, they were 1% high and 2% for 50 bond lengths, and 1% high and 13% for 53 coordination numbers. The index did no better than predicting no change. No formation energy or thermal conductivity was compared.", "properties": {"Young's modulus": {"bar": "missed, with an error in a change of 31%, against a bar of 22% and 143% for predicting no change", "least_change_taken_as_resolved": "37%"}, "dielectric constant κ": {"bar": "missed, with an error in a change of 23%, against a bar of 15% and 40% for predicting no change", "least_change_taken_as_resolved": "27%"}, "mean bond length": {"bar": "missed, with an error in a change of 2.7% among films, against a bar of 2% and 22% for predicting no change", "least_change_taken_as_resolved": "4%"}, "mean coordination number": {"bar": "missed, with an error in a change of 13% (15% among films), against a bar of 10% and 69% for predicting no change", "least_change_taken_as_resolved": "17%"}}, "failed": {"refractive index": "an error in a change of 76%, against a bar of 3.5% and 18% for predicting no change"}}, "atoms_in_the_cell": {"C": 92, "H": 26}, "density_g_per_cm3": 2.332, "youngs_modulus_gpa": 283.871, "mean_coordination": 3.261, "mean_bond_length_angstrom": 1.444, "formation_energy_ev_per_atom": 0.367, "pressure_gpa": 12.191, "bulk_modulus_gpa": 207.155, "shear_modulus_gpa": 111.619, "hse06_gap_between_levels_at_gamma_ev": 0.468, "failures": ["It gave no response to a field. Its ε∞ was very uneven or far too large, as a level in the gap can make it, and is left out."], "structure_from_the_learned_potential": {"cubic_cell_side_angstrom": 9.304, "positions_angstrom": {"C": [[5.406, 8.3, 7.207], [2.186, 1.745, 3.85], [3.394, 5.333, 7.622], [9.126, 4.752, 6.39], [4.318, 4.331, 7.676], [7.521, 3.512, 7.923], [8.321, 2.622, 3.552], [4.599, 2.037, 4.013], [1.253, 5.706, 1.551], [2.89, 8.876, 2.672], [6.443, 1.477, 5.377], [3.139, 1.814, 0.261], [2.559, 7.678, 2.04], [4.166, 0.083, 2.423], [0.998, 8.711, 7.515], [2.854, 7.579, 8.366], [5.064, 2.219, 7.29], [4.593, 1.342, 2.787], [2.024, 0.203, 3.772], [3.87, 5.965, 0.591], [7.24, 0.934, 8.352], [0.021, 5.162, 0.918], [7.129, 7.603, 0.864], [4.785, 4.882, 0.726], [9.177, 5.191, 4.14], [8.799, 8.771, 7.454], [1.46, 2.533, 2.981], [4.598, 2.059, 0.499], [1.326, 7.11, 1.769], [5.158, 8.81, 1.466], [0.546, 8.929, 3.775], [1.8, 7.601, 7.469], [2.54, 4.375, 5.597], [4.249, 3.24, 6.789], [7.38, 5.976, 8.458], [2.209, 4.845, 2.102], [0.428, 1.241, 8.739], [5.818, 7.528, 6.025], [8.529, 0.605, 8.339], [1.483, 0.494, 8.243], [5.482, 5.975, 4.089], [7.75, 0.91, 5.586], [6.475, 0.185, 7.284], [3.404, 8.723, 8.962], [8.997, 3.851, 7.543], [3.349, 3.252, 5.691], [7.523, 9.007, 2.693], [3.271, 5.621, 2.87], [5.304, 4.688, 1.956], [8.755, 6.167, 9.227], [2.636, 8.832, 5.052], [5.793, 1.283, 6.579], [3.396, 2.279, 4.588], [2.759, 0.637, 8.825], [2.533, 5.4, 6.53], [7.093, 7.787, 5.636], [0.018, 2.437, 2.611], [6.542, 7.045, 9.033], [5.238, 1.987, 1.69], [5.466, 2.599, 8.723], [9.087, 6.534, 4.736], [3.397, 6.307, 8.662], [6.832, 4.593, 8.71], [8.899, 8.728, 2.63], [5.493, 7.75, 8.568], [5.005, 6.474, 5.398], [8.912, 2.378, 1.28], [3.649, 6.706, 1.869], [4.626, 5.056, 3.22], [7.641, 6.936, 4.666], [4.733, 8.509, 0.197], [8.798, 2.877, 4.873], [6.576, 8.532, 1.743], [6.612, 2.306, 1.941], [6.797, 6.178, 3.834], [8.46, 7.269, 0.845], [2.045, 2.543, 0.799], [0.705, 2.149, 0.414], [6.983, 2.517, 3.263], [7.55, 2.361, 0.928], [6.001, 2.505, 4.403], [6.98, 2.301, 8.829], [0.066, 7.802, 1.697], [0.757, 7.613, 4.441], [2.099, 3.431, 1.988], [7.673, 8.972, 6.386], [1.655, 6.594, 6.381], [1.853, 7.559, 5.187], [5.314, 4.205, 8.78], [0.152, 6.171, 6.218], [9.048, 4.219, 5.123], [8.851, 1.729, 5.639]], "H": [[0.288, 4.223, 8.348], [0.041, 0.246, 4.5], [8.548, 4.953, 1.655], [2.819, 6.098, 3.738], [9.261, 4.981, 3.108], [7.25, 5.704, 2.979], [0.279, 6.41, 8.563], [2.477, 0.183, 5.909], [0.407, 1.437, 6.231], [6.238, 4.19, 2.06], [5.979, 3.487, 4.896], [5.018, 5.609, 6.085], [0.275, 4.202, 0.521], [7.457, 6.091, 7.382], [7.164, 0.282, 3.519], [8.447, 7.895, 7.987], [4.466, 4.136, 3.78], [1.916, 4.46, 4.728], [7.02, 3.39, 6.962], [7.107, 4.406, 0.441], [0.178, 2.93, 7.249], [3.714, 8.737, 4.931], [4.435, 8.76, 7.056], [4.593, 7.104, 2.224], [8.924, 6.82, 6.874], [3.957, 6.749, 5.382]]}}, "structure_relaxed_by_dft": {"cubic_cell_side_angstrom": 9.304, "positions_angstrom": {"C": [[5.416, 8.288, 7.209], [2.206, 1.723, 3.853], [3.375, 5.334, 7.625], [9.124, 4.757, 6.372], [4.319, 4.343, 7.661], [7.518, 3.51, 7.93], [8.342, 2.621, 3.547], [4.608, 2.039, 4.023], [1.291, 5.733, 1.463], [2.895, 8.868, 2.701], [6.458, 1.491, 5.395], [3.129, 1.836, 0.28], [2.562, 7.685, 2.063], [4.172, 0.087, 2.433], [1.001, 8.723, 7.501], [2.836, 7.581, 8.383], [5.047, 2.207, 7.296], [4.625, 1.328, 2.806], [2.029, 0.194, 3.804], [3.824, 5.932, 0.6], [7.232, 0.925, 8.357], [0.04, 5.169, 0.874], [7.114, 7.583, 0.885], [4.753, 4.854, 0.726], [9.19, 5.2, 4.106], [8.797, 8.776, 7.43], [1.504, 2.511, 2.99], [4.597, 2.067, 0.528], [1.328, 7.123, 1.725], [5.158, 8.797, 1.478], [0.553, 8.929, 3.784], [1.784, 7.596, 7.476], [2.507, 4.364, 5.603], [4.253, 3.251, 6.781], [7.367, 5.968, 8.452], [2.192, 4.851, 2.122], [0.426, 1.248, 8.731], [5.836, 7.489, 6.031], [8.527, 0.617, 8.315], [1.489, 0.503, 8.239], [5.498, 5.958, 4.08], [7.736, 0.909, 5.553], [6.46, 0.167, 7.276], [3.406, 8.728, 8.964], [8.998, 3.852, 7.54], [3.334, 3.244, 5.697], [7.522, 9.012, 2.701], [3.258, 5.625, 2.917], [5.3, 4.693, 1.952], [8.743, 6.165, 9.203], [2.658, 8.824, 5.073], [5.77, 1.27, 6.579], [3.404, 2.279, 4.6], [2.767, 0.653, 8.818], [2.506, 5.393, 6.535], [7.084, 7.787, 5.611], [0.037, 2.412, 2.61], [6.531, 7.035, 9.046], [5.256, 1.987, 1.711], [5.457, 2.592, 8.735], [9.081, 6.554, 4.705], [3.372, 6.297, 8.675], [6.82, 4.59, 8.719], [8.901, 8.725, 2.637], [5.497, 7.752, 8.576], [5.03, 6.418, 5.409], [8.913, 2.374, 1.283], [3.635, 6.688, 1.886], [4.628, 5.046, 3.227], [7.655, 6.968, 4.598], [4.735, 8.501, 0.209], [8.849, 2.873, 4.865], [6.568, 8.522, 1.768], [6.627, 2.315, 1.951], [6.8, 6.196, 3.78], [8.447, 7.258, 0.847], [2.025, 2.574, 0.776], [0.695, 2.153, 0.401], [7.001, 2.54, 3.27], [7.554, 2.363, 0.931], [6.014, 2.517, 4.416], [6.975, 2.297, 8.832], [0.061, 7.796, 1.689], [0.761, 7.627, 4.462], [2.106, 3.457, 2.012], [7.662, 8.973, 6.366], [1.631, 6.593, 6.391], [1.85, 7.565, 5.219], [5.301, 4.204, 8.779], [0.115, 6.185, 6.207], [9.103, 4.229, 5.103], [8.859, 1.751, 5.624]], "H": [[0.294, 4.247, 8.333], [0.041, 0.238, 4.517], [8.591, 4.977, 1.651], [2.827, 6.105, 3.796], [9.278, 4.977, 3.073], [7.261, 5.733, 2.914], [0.247, 6.434, 8.52], [2.543, 0.183, 5.939], [0.315, 1.491, 6.349], [6.261, 4.243, 2.06], [5.982, 3.498, 4.927], [5.041, 5.548, 6.094], [0.278, 4.196, 0.496], [7.443, 6.076, 7.374], [7.174, 0.311, 3.516], [8.463, 7.91, 7.99], [4.481, 4.116, 3.774], [1.903, 4.454, 4.717], [7.019, 3.417, 6.962], [7.091, 4.417, 0.456], [0.218, 2.95, 7.277], [3.734, 8.697, 4.921], [4.432, 8.72, 7.028], [4.591, 7.075, 2.217], [8.863, 6.833, 6.848], [3.975, 6.696, 5.398]]}}, "run_times": ["melt and quenches on learned NEPs in LAMMPS, and an anneal on PET-MAD-S 1.6, 6 runs (118 to 119 atoms): 5,375 to 9,126 s each on 4 vCPUs (AMD EPYC).", "r²SCAN+rVV10 relaxation in VASP, 6 runs (118 to 119 atoms): 313 to 857 s each on 16 vCPUs (AMD EPYC, Intel Xeon).", "r²SCAN response to a field in VASP, with no result, 3 runs: 32 to 54 s each on 16 vCPUs (AMD EPYC, Intel Xeon).", "r²SCAN+rVV10 elastic constants in VASP, 6 runs (118 to 119 atoms): 567 to 953 s each on 16 vCPUs (AMD EPYC, Intel Xeon).", "HSE06 levels in VASP, 4 runs (118 atoms): 67 to 139 s each on 16 vCPUs (AMD EPYC).", "r²SCAN optical spectrum in VASP, 4 runs (118 atoms): 295 to 368 s each on 16 vCPUs (AMD EPYC).", "r²SCAN response to a field in VASP (118 atoms): 1,453 s on 16 vCPUs (AMD EPYC).", "r²SCAN+rVV10 force constants in VASP (118 atoms): 593 s on 16 vCPUs (AMD EPYC)."]}